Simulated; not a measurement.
{"material": "Hf0.5Zr0.5O2 with La on 6.25% of the cation sites and W on 3.12% of the cation sites, stress-free", "series": ["Hf0.5Zr0.5O2 with 2 X on cation sites and 1 W on cation sites, in a cell of 32 formula units, stress-free: the element X changes", "Fluorite oxides with 2 La on cation sites and 1 W on cation sites, in a cell of 32 formula units, stress-free: the host changes", "Hf0.5Zr0.5O2 with 2n La on cation sites and n W on cation sites, in a cell of 32 formula units, stress-free: the number n changes"], "method": "Plane-wave PAW DFT in our DFT code, with static nuclei, in a neutral periodic cell of 32 formula units, Zr15Hf14La2WO64. Structures were searched with the learned potential PET-MAD, which also proposed the steps, and relaxed on r²SCAN+rVV10's forces at the k-point (¼, ¼, ¼). Values in r²SCAN, PBEsol and LDA are each relaxed again in that functional, on its own lattice, and HSE06's are single points on the r²SCAN+rVV10 structures. Energies, gaps and charges are taken on four k-points that include Γ, after a search for lower electronic states, which also tries spin in the main method, and in the others if the gap is narrow. A gap is between the last filled and the first empty level there, a defect's included. The smooth cutoff is centred at 570 eV, or 510 eV in HSE06. The cell's edges are free and its angles held, but for the monoclinic phase's own. The polar phase's long axis is a, its polar and spacer layers alternate along b, and its polar axis is c. Space groups are those of the pure oxides. Each phase was tested for a plateau by relaxing its atoms further, towards 0.001 eV/Å, and then its cell if they moved, and any fall of over 0.5 meV per formula unit was kept. The cations are in one fixed quasi-random arrangement. Coordinations are Hoppe's effective ones, with their weighted bond lengths. The search for the tetragonal phase leans against forms in which Hf and Zr lose their eighth bond, and of two searches for a sevenfold phase, one that keeps it whole is preferred to one that half collapses. Two cells' levels are lined up by the mean electrostatic potential at their O atoms. There is no vibrational, surface or interface energy.", "known_errors": ["The checks against measurements give mean differences, for r²SCAN+rVV10 unless another method is named. Our marks were set beforehand. A value's is in brackets, and changes between compositions or stresses have to be within 50% of their size, with 80% going the right way.", "The polar phase's lattice constants, against measured ones of HfO2 with Ce, Y or Zr and of ZrO2: 0.6% off on 16 values (mark 1%). This met our marks.", "The HSE06 gap, against a film of Hf0.5Zr0.5O2: 6% too high on 1 value (mark 10%). This met our marks.", "The tetragonal phase's energy over the monoclinic's at 0 K, against the heats of that change in hot HfO2 and ZrO2: 28% too high on 2 values (mark 30%); the change is 98% off. This missed our marks.", "Whether the dopants with which one lab found a high remanent polarisation (Y, La, Sr, Ba, Nd, Sm and Er) favour polar over monoclinic HfO2, at 6.25%, more than those with a low one (Al, Ga, In, Mg, Co and Ni): 42 of 42 pairs go the right way. This met our marks. The order within either group wasn't tested.", "Which way HfO2's phases move with more Y, Sr, Ba, Mg or Ce, against experiment: 5 of 6 go the right way. This met our marks. The wrong one is Mg's.", "Other dopants weren't checked, nor the effects of vacancies or strain.", "VASP's r²SCAN+rVV10 differs by 6% on 23 energies (of 36 meV per formula unit on average).", "In undoped crystals, on 33 energies (of 47 meV per formula unit on average), the differences from the RPA are 6% for r²SCAN+rVV10, 33% for r²SCAN, 13% for PBEsol, 35% for LDA and 50% for HSE06.", "A doped cell's stress-free phases are searched twice, the second time harder. So a lower form may remain.", "Another quasi-random arrangement of the dopants changed 84 energies between phases by 24% on average, and 28 meV per formula unit at most."], "energy_over_the_polar_phase_meV_per_formula_unit": {"monoclinic (P2₁/c)": {"r²SCAN+rVV10": -17.4, "r²SCAN": -33.8, "PBEsol": -35.0, "LDA": -22.2, "HSE06": -43.0, "methods_agree_on_the_sign": "yes"}, "antipolar orthorhombic (Pbca)": {"r²SCAN+rVV10": -16.6, "r²SCAN": -11.4, "PBEsol": -13.3, "LDA": -16.4, "HSE06": -8.2, "methods_agree_on_the_sign": "yes"}, "tetragonal (P4₂/nmc)": {"r²SCAN+rVV10": 16.0, "r²SCAN": 18.2, "PBEsol": 14.4, "LDA": 0.1, "HSE06": 16.3, "methods_agree_on_the_sign": "too close to tell"}}, "lowest_of_these": {"r²SCAN+rVV10": "monoclinic or antipolar (within 2 meV)", "r²SCAN": "monoclinic", "PBEsol": "monoclinic", "LDA": "monoclinic", "HSE06": "monoclinic"}, "r²SCAN+rVV10_over_the_polar_phase_in_two_other_quasi_random_arrangements_searched_once_meV_per_formula_unit": [{"monoclinic": -25.4, "antipolar": -18.2, "tetragonal": 3.7}, {"monoclinic": -23.6, "antipolar": -11.5, "tetragonal": 16.9, "Pbcn": 37.1}], "changes": {"from": "Hf0.5Zr0.5O2, stress-free", "the monoclinic (P2₁/c) phase's energy over the polar phase's, in meV per formula unit": {"r²SCAN+rVV10": 21.5, "r²SCAN": 21.9, "PBEsol": 21.4, "LDA": 22.0, "HSE06": 22.6, "methods_agree_on_the_sign": "yes"}, "the antipolar orthorhombic (Pbca) phase's energy over the polar phase's, in meV per formula unit": {"r²SCAN+rVV10": 0.2, "r²SCAN": 1.6, "PBEsol": 0.7, "LDA": -0.5, "HSE06": 2.3, "methods_agree_on_the_sign": "too close to tell"}, "the tetragonal (P4₂/nmc) phase's energy over the polar phase's, in meV per formula unit": {"r²SCAN+rVV10": -37.9, "r²SCAN": -38.2, "PBEsol": -36.1, "LDA": -39.1, "HSE06": -37.9, "methods_agree_on_the_sign": "yes"}, "the polar phase's gap, in eV": {"r²SCAN+rVV10": -1.61, "r²SCAN": -1.56, "PBEsol": -1.42, "LDA": -1.49, "HSE06": -1.7, "methods_agree_on_the_sign": "yes"}, "the polar phase's last filled and first empty levels, in eV": {"HSE06": [0.06, -1.63]}}, "phases": {"polar orthorhombic (Pca2₁)": {"search": "PET-MAD relaxed 51 starts, of which 51 kept this phase, and r²SCAN+rVV10 refined 2.", "r²SCAN+rVV10": {"a_b_c_A": [5.282, 5.083, 5.102], "volume_per_cation_site_A3": 34.24, "by_element": {"La": {"coordination": 6.8, "bond_A": 2.372, "bader_charge_e": 2.15}, "Hf": {"coordination": 6.6, "bond_A": 2.132, "bader_charge_e": 2.73}, "Zr": {"coordination": 6.7, "bond_A": 2.147, "bader_charge_e": 2.69}, "W": {"coordination": 6.0, "bond_A": 1.958, "bader_charge_e": 3.13}, "O": {"coordination": 3.3, "bond_A": 2.134, "bader_charge_e": -1.34}}, "mean_anion_shifts_from_fluorite_A": {"tetragonal_along_a": 0.354, "polar_along_c": 0.278, "antipolar_along_c": 0.272}, "rms_shift_from_the_pure_phase_A": 0.12}, "r²SCAN": {"a_b_c_A": [5.303, 5.095, 5.117]}, "PBEsol": {"a_b_c_A": [5.272, 5.076, 5.095]}, "LDA": {"a_b_c_A": [5.223, 5.039, 5.053]}, "gap_eV": {"r²SCAN+rVV10": 2.97, "r²SCAN": 3.02, "PBEsol": 2.61, "LDA": 2.56, "HSE06": 4.02}}, "monoclinic (P2₁/c)": {"search": "PET-MAD relaxed 51 starts, of which 51 kept this phase, and r²SCAN+rVV10 refined 5.", "r²SCAN+rVV10": {"a_b_c_A": [5.299, 5.147, 5.24], "angles_deg": [90.0, 90.0, 98.8], "volume_per_cation_site_A3": 35.31, "by_element": {"La": {"coordination": 6.7, "bond_A": 2.354, "bader_charge_e": 2.14}, "Hf": {"coordination": 6.6, "bond_A": 2.129, "bader_charge_e": 2.72}, "Zr": {"coordination": 6.7, "bond_A": 2.144, "bader_charge_e": 2.68}, "W": {"coordination": 5.9, "bond_A": 1.956, "bader_charge_e": 3.12}, "O": {"coordination": 3.3, "bond_A": 2.134, "bader_charge_e": -1.34}}}, "r²SCAN": {"a_b_c_A": [5.365, 5.177, 5.223], "angles_deg": [90.0, 90.0, 99.1]}, "PBEsol": {"a_b_c_A": [5.315, 5.151, 5.222], "angles_deg": [90.0, 90.0, 99.3]}, "LDA": {"a_b_c_A": [5.247, 5.104, 5.193], "angles_deg": [90.0, 90.0, 99.2]}, "gap_eV": {"r²SCAN+rVV10": 2.91, "r²SCAN": 2.95, "PBEsol": 2.53, "LDA": 2.51, "HSE06": 3.95}, "last_filled_and_first_empty_levels'_shifts_from_the_polar_phase_eV": {"HSE06": [0.01, -0.07]}}, "antipolar orthorhombic (Pbca)": {"search": "PET-MAD relaxed 51 starts, of which 51 kept this phase, and r²SCAN+rVV10 refined 2.", "r²SCAN+rVV10": {"a_b_c_A": [5.263, 5.052, 5.104], "volume_per_cation_site_A3": 33.93, "by_element": {"La": {"coordination": 6.9, "bond_A": 2.379, "bader_charge_e": 2.15}, "Hf": {"coordination": 6.7, "bond_A": 2.136, "bader_charge_e": 2.73}, "Zr": {"coordination": 6.8, "bond_A": 2.15, "bader_charge_e": 2.69}, "W": {"coordination": 6.5, "bond_A": 1.979, "bader_charge_e": 3.14}, "O": {"coordination": 3.3, "bond_A": 2.138, "bader_charge_e": -1.34}}}, "r²SCAN": {"a_b_c_A": [5.273, 5.067, 5.119]}, "PBEsol": {"a_b_c_A": [5.254, 5.047, 5.096]}, "LDA": {"a_b_c_A": [5.214, 5.008, 5.053]}, "gap_eV": {"r²SCAN+rVV10": 2.92, "r²SCAN": 2.93, "PBEsol": 2.56, "LDA": 2.53, "HSE06": 3.97}, "last_filled_and_first_empty_levels'_shifts_from_the_polar_phase_eV": {"HSE06": [-0.04, -0.09]}}, "tetragonal (P4₂/nmc)": {"search": "PET-MAD relaxed 51 starts, of which 51 kept this phase, and r²SCAN+rVV10 refined 3.", "r²SCAN+rVV10": {"a_b_c_A": [5.203, 5.129, 5.106], "volume_per_cation_site_A3": 34.06, "by_element": {"La": {"coordination": 7.8, "bond_A": 2.417, "bader_charge_e": 2.16}, "Hf": {"coordination": 6.6, "bond_A": 2.134, "bader_charge_e": 2.73}, "Zr": {"coordination": 6.7, "bond_A": 2.155, "bader_charge_e": 2.7}, "W": {"coordination": 4.7, "bond_A": 1.864, "bader_charge_e": 3.09}, "O": {"coordination": 3.2, "bond_A": 2.139, "bader_charge_e": -1.35}}, "rms_shift_from_the_pure_phase_A": 0.22, "share_of_Hf_and_Zr_with_eight_bonds_of_those_that_vacancies_allow": 0.83}, "r²SCAN": {"a_b_c_A": [5.23, 5.14, 5.118]}, "PBEsol": {"a_b_c_A": [5.185, 5.124, 5.098]}, "LDA": {"a_b_c_A": [5.06, 5.14, 5.063]}, "gap_eV": {"r²SCAN+rVV10": 3.24, "r²SCAN": 3.28, "PBEsol": 2.9, "LDA": 2.98, "HSE06": 4.31}, "last_filled_and_first_empty_levels'_shifts_from_the_polar_phase_eV": {"HSE06": [-0.08, 0.21]}}, "non-polar orthorhombic (Pbcn)": {"search": "PET-MAD relaxed 51 starts, of which 50 kept this phase, and r²SCAN+rVV10 refined 4.", "not_found": "In r²SCAN+rVV10 it relaxed to a structure nearer to the tetragonal phase. It ended 0.29 Å rms from the pure tetragonal phase, with 0 atoms over 0.7 Å from its sites, and 17% of the way to the antipolar phase. That end lies at +15.1 meV per formula unit from the polar phase."}}, "r²SCAN+rVV10_structure_of_the_polar_phase": {"cell_A": [[10.565, 0.0, 0.0], [0.0, 10.165, 0.0], [0.0, 0.0, 10.204]], "fractional_positions": {"La": "0.0066 0.0022 0.0007; 0.5059 0.4989 0.5021", "Hf": "0.0167 0.0094 0.5011; 0.9852 0.2433 0.7475; 0.0150 0.5104 0.5003; 0.9802 0.7429 0.2568; 0.2674 0.2355 0.4972; 0.2631 0.7477 0.5045; 0.4916 0.2363 0.2493; 0.4842 0.2388 0.7536; 0.5172 0.5073 0.9998; 0.4870 0.7441 0.2485; 0.7338 0.0108 0.7488; 0.7663 0.2463 0.0025; 0.7702 0.2399 0.5021; 0.7650 0.7379 0.9969", "Zr": "0.9858 0.2455 0.2545; 0.0137 0.5085 0.9983; 0.9820 0.7405 0.7455; 0.2361 0.0090 0.2503; 0.2351 0.0107 0.7464; 0.2627 0.2407 0.9931; 0.2347 0.5106 0.7505; 0.2724 0.7431 0.9982; 0.5179 0.0091 0.0002; 0.5156 0.0051 0.4997; 0.4876 0.7439 0.7510; 0.7367 0.0105 0.2508; 0.7347 0.5106 0.2490; 0.7354 0.5071 0.7516; 0.7626 0.7418 0.5004", "W": "0.2319 0.5118 0.2487", "O": "0.1398 0.1572 0.1338; 0.1192 0.1449 0.3778; 0.1323 0.1446 0.6225; 0.1266 0.1570 0.8669; 0.0721 0.4234 0.1927; 0.1919 0.4164 0.4144; 0.0716 0.4089 0.6742; 0.1837 0.4128 0.9321; 0.1482 0.6366 0.1324; 0.1122 0.6413 0.3732; 0.1322 0.6443 0.6225; 0.1159 0.6430 0.8767; 0.0785 0.8996 0.1984; 0.1842 0.9127 0.4373; 0.0660 0.9103 0.6796; 0.1963 0.9028 0.9190; 0.3850 0.1189 0.1243; 0.3679 0.0908 0.3755; 0.3835 0.1121 0.6228; 0.3687 0.1042 0.8741; 0.3099 0.3669 0.1842; 0.4251 0.3161 0.4154; 0.3237 0.3492 0.6667; 0.4301 0.3408 0.9308; 0.3845 0.6017 0.1305; 0.3435 0.6135 0.3615; 0.3725 0.6199 0.6346; 0.3701 0.6052 0.8792; 0.3257 0.8462 0.1737; 0.4365 0.8308 0.4310; 0.3220 0.8503 0.6735; 0.4411 0.8382 0.9314; 0.6360 0.1448 0.1243; 0.6171 0.1417 0.3735; 0.6352 0.1463 0.6244; 0.6133 0.1449 0.8764; 0.5643 0.4068 0.1801; 0.6949 0.3985 0.4176; 0.5738 0.4038 0.7039; 0.6846 0.4125 0.9396; 0.6317 0.6437 0.1233; 0.6233 0.6543 0.3684; 0.6382 0.6495 0.6331; 0.6179 0.6441 0.8779; 0.5699 0.9107 0.1813; 0.6847 0.9130 0.4321; 0.5666 0.9141 0.6819; 0.6874 0.9120 0.9294; 0.8750 0.1216 0.1369; 0.8702 0.1074 0.3792; 0.8867 0.1054 0.6260; 0.8546 0.1224 0.8670; 0.8281 0.3546 0.1723; 0.9416 0.3395 0.4334; 0.8221 0.3429 0.6748; 0.9386 0.3398 0.9293; 0.8880 0.6148 0.1242; 0.8669 0.6049 0.3759; 0.8844 0.6055 0.6223; 0.8660 0.5942 0.8758; 0.8235 0.8489 0.1705; 0.9319 0.8414 0.4292; 0.8168 0.8446 0.6770; 0.9250 0.8192 0.9175"}}, "run_times": ["one phase's search with PET-MAD, and its r²SCAN+rVV10 relaxations in our DFT code, 20 runs (96 atoms): 144 to 618 s each on 8 vCPUs (AMD EPYC 9755, Intel Xeon).", "tighter r²SCAN+rVV10 relaxations of the phases in our DFT code, 13 runs (96 atoms): 61 to 93 s each on 8 vCPUs (AMD EPYC 9755).", "r²SCAN+rVV10 single points in our DFT code, with a search for lower electronic states and Bader charges (96 atoms): 2,010 s on 8 vCPUs (AMD EPYC 9755).", "the phases, bands and saddle relaxed again in r²SCAN, in our DFT code, with steps from PET-MAD (96 atoms): 2,686 s on 8 vCPUs (AMD EPYC 9755).", "tighter r²SCAN relaxations of the phases in our DFT code (96 atoms): 268 s on 8 vCPUs (AMD EPYC 9755).", "r²SCAN single points in our DFT code, with a search for lower electronic states (96 atoms): 757 s on 8 vCPUs (AMD EPYC 9755).", "the phases, bands and saddle relaxed again in PBEsol, in our DFT code, with steps from PET-MAD (96 atoms): 1,417 s on 8 vCPUs (AMD EPYC 9755).", "tighter PBEsol relaxations of the phases in our DFT code (96 atoms): 202 s on 8 vCPUs (AMD EPYC 9755).", "PBEsol single points in our DFT code, with a search for lower electronic states (96 atoms): 217 s on 8 vCPUs (AMD EPYC 9755).", "the phases, bands and saddle relaxed again in LDA, in our DFT code, with steps from PET-MAD (96 atoms): 2,571 s on 8 vCPUs (AMD EPYC 9755).", "tighter LDA relaxations of the phases in our DFT code (96 atoms): 226 s on 8 vCPUs (AMD EPYC 9755).", "LDA single points in our DFT code, with a search for lower electronic states (96 atoms): 199 s on 8 vCPUs (AMD EPYC 9755).", "HSE06 single points in our DFT code, with a search for lower electronic states (96 atoms): 70 s on one H100.", "r²SCAN+rVV10 single points in our DFT code, with a search for lower electronic states, 2 runs (96 atoms): 250 to 290 s each on 8 vCPUs (AMD EPYC 9755)."]}